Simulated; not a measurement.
{"formula": "AgCrO2F2", "space_group": "P2_1/m", "property": "refractive index and optical absorption", "method": {"name": "r²SCAN+U by independent particles, moved to HSE06's gap, without excitons, local fields, phonons or spin–orbit coupling", "program": "dft", "known_error": "We have no test on magnets, and in our tests on 54 other crystals with direct gaps over 1.2 eV, it missed the refractive index measured below the gap by 3% on average."}, "notes": ["The onsets share the error of HSE06's gap. In our tests on 44 magnetic insulators of 3d metals, HSE06 missed the measured gap, mostly an edge of absorption, by 0.7 eV on average, and was usually too wide.", "The remaining notes are on the crystal's structure and ground state.", "r²SCAN+U can choose the wrong magnetic order, or give one to a crystal that really has none."], "caution": "Some of these results are doubtful; see the notes after them.", "structure": {"cell": {"a": 6.669, "b": 3.581, "c": 6.906, "beta": 115.11}, "sites": [["Ag", "2e", 0.1673, 0.25, 0.2524], ["Cr", "2e", 0.3581, 0.25, 0.8021], ["O", "2e", 0.1726, 0.25, 0.5607], ["O", "2e", 0.5861, 0.25, 0.1242], ["F", "2e", 0.1251, 0.25, 0.9021], ["F", "2e", 0.5939, 0.25, 0.7197]], "relaxed_in": "r²SCAN+U (U = 1 eV on Cr)", "starting_structure": "a calculated one from the Open Quantum Materials Database"}, "values": {"refractive_index_at_long_wavelengths": 2.45, "electronic_permittivity": 6.25, "refractive_index_at_589_nm": 3.33, "refractive_index_at_589_nm_by_polarisation": {"at 32° from b": 2.44, "at 28° from a": 2.52, "at 23° from c": 4.85}, "birefringence_at_long_wavelengths": 1.12, "birefringence_at_589_nm": 2.411, "abbe_number": null, "onset_of_direct_absorption_at_1_per_μm_eV": 1.9, "onset_above_band_gap_eV": 0.12, "onset_of_direct_absorption_at_10_per_μm_eV": 1.98, "direct_absorption_at_589_nm_per_μm": 20, "efficiency_of_an_ideal_solar_cell_0.5_μm_thick_by_direct_absorption_percent": 23.0}, "ground_state": {"method": "r²SCAN+U", "program": "dft", "energy_above_hull_meV_per_atom": 95, "magnetic_order": "antiferromagnetic"}, "notes_on_the_results": {"notes": ["Every transition is moved up by 1.07 eV, which makes the least direct gap 1.90 eV, as in HSE06. The band gap in HSE06 is 1.78 eV, and without phonons nothing is absorbed between the two.", "The transition across r²SCAN+U's least direct gap is weak: its Kane energy 2|p|²/m is 0.18 eV, as a mean over polarisations. No transition at that point up to 3.0 eV higher has a mean Kane energy of 1 eV. But absorption is strong just above that gap, so the transition across the least direct gap doesn't describe the edge.", "Some polarisation reaches 1 per μm at 1.90 eV, and at 2.09 eV all of them do, a spread of 0.19 eV. The first polarisation lies at 37° from c and the last at 42° from b, 75° apart.", "Up to 9 eV, the mean ε₂, smoothed by 0.1 eV, has peaks of 9.0 at 2.2 eV, 4.8 at 3.9 eV, 4.1 at 5.1 eV and 4.3 at 6.1 eV.", "Light of 589 nm lies above the direct gap, so the index there is the real part of a complex one, which we haven't tested and which can change fast with the wavelength. The mean index doesn't rise from 656 nm to 486, where it is 3.33 and 2.39, so it has no Abbe number.", "The mean indices, the absorption, its onsets and the efficiency are from n and k averaged over the three principal polarisations, whose permittivities are the eigenvalues of the complex tensor. The electronic permittivity is the mean of those eigenvalues in the static limit, and so needn't be the mean index squared. At 589 nm the three polarisations have indices of 2.48, 2.73 and 4.78, and coefficients 4πk/λ of 3.4, 6.9 and 50 per μm. The principal polarisations aren't all linear here, so their indices differ from those of linear ones, which give the birefringence. The onsets that are given for single polarisations are for linear ones, which needn't be these. Where the polarisations differ much, a real film or powder can be far from their mean, depending on its grains' size and orientation.", "Sunlight (AM1.5G) offers 20.3 mA/cm² above the band gap of 1.78 eV, of which a film 500 nm thick on a mirror, with no reflection at its front, absorbs 17.0 by direct transitions. With only the radiative loss of a perfect absorber with that gap, a film's efficiency would be 23.0%. That is as uncertain as the absorption near the edge.", "The shift exceeds the gap that it corrects, so the strength of the absorption near the edge is uncertain. Where that absorption is strong, the index is uncertain too, even at long wavelengths. In a magnet one shift for all transitions is crude, and those within an ion's own shell, which colour many such crystals, are missing. Its magnetic order, with its orbitals, has less symmetry than the given structure, and so adds to any difference between polarisations. Domains, or warmth, would average that part out.", "The remaining notes are on the crystal's structure and ground state.", "In its magnetic order, a distortion shifts atoms by up to 0.01 Å, which is averaged out in the structure that is given.", "In our tests on oxides of tetravalent or pentavalent Cr, so narrow a gap in r²SCAN with a U was typically a quarter of HSE06's. So it may be several times too narrow, though the only one that we could set against measurement was too wide."]}, "run_times": {"this_property": ["HSE06 single point with band energies (24 atoms, 3×3×3 k-mesh, bands at 8 k-points, spin-polarised): 68 s on 16 vCPUs (AMD EPYC).", "r²SCAN+U single point with independent-particle optics (24 atoms, 128 k-points, 205 bands, k·p interpolation between the k-points, spin-polarised): 2.2 min on 16 vCPUs (AMD EPYC).", "r²SCAN+U single point with independent-particle optics (24 atoms, 128 k-points, 1 k-point for the optics, 51 empty bands, spin-polarised): 59 s on 16 vCPUs (AMD EPYC).", "Together these used 69 vCPU-minutes."]}}